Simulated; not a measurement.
{"formula": "Ra2CdAs2", "space_group": "Cmc2_1", "property": "electric field gradients and quadrupole couplings", "method": {"name": "r²SCAN+rVV10", "program": "dft", "known_error": "In our tests on 74 crystals, 83 quadrupole couplings of various elements lay typically 10% from the measured ones, and within 25% four times in five, though small ones can be far off."}, "notes": ["The gradients are for atoms at rest. Vzz is the tensor's principal value of largest size. A coupling is the size of eQVzz/h, for the isotope's tabulated quadrupole moment Q (Stone, IAEA, INDC(NDS)-0833, 2021). A site's number counts its element's sites in the structure's order.", "We haven't compared a gradient at Ra1 and Ra2 with measurement, so the known error doesn't cover it.", "The values leave out spin–orbit coupling.", "The remaining notes are on the crystal's structure and ground state.", "Nearly all the compounds of Ra from which the hull is built are copies of like elements' compounds, so a missing competing phase is likelier than usual."], "caution": "Some of these results are doubtful; see the notes after them.", "structure": {"cell": {"a": 4.677, "b": 17.753, "c": 8.344}, "sites": [["Ra", "4a", 0, 0.0402, 0], ["Ra", "4a", 0, 0.2043, 0.3337], ["Cd", "4a", 0, 0.4064, 0.1445], ["As", "4a", 0, 0.169, 0.7199], ["As", "4a", 0, 0.441, 0.8028]], "relaxed_in": "r²SCAN+rVV10", "starting_structure": "a guess, made by putting other elements into another crystal's structure, with its cell estimated from like compounds, by learned potentials and a fit to DFT's volumes"}, "values": {"sites": {"Ra1": {"Vzz_1e21_V_per_m2": 17.7, "asymmetry": 0.34}, "Ra2": {"Vzz_1e21_V_per_m2": 22.5, "asymmetry": 0.43}, "Cd": {"Vzz_1e21_V_per_m2": -5.76, "asymmetry": 0.74}, "As1": {"Vzz_1e21_V_per_m2": -12.5, "asymmetry": 0.78, "Vzz_axis": "at 88° to its shortest bond (to Cd)", "isotope": "75As", "quadrupole_coupling_size_MHz": 94.1, "highest_NQR_line_MHz": 51.7}, "As2": {"Vzz_1e21_V_per_m2": 15.1, "asymmetry": 0.91, "Vzz_axis": "at 28° to its shortest bond (to Cd)", "isotope": "75As", "quadrupole_coupling_size_MHz": 114, "highest_NQR_line_MHz": 64.1}}}, "ground_state": {"method": "r²SCAN+rVV10", "program": "dft", "energy_above_hull_meV_per_atom": 0, "magnetic_order": "none"}, "notes_on_the_results": {"notes": ["By Löwdin's projections, As1's p orbital along the axis of Vzz holds 1.44 electrons, and the two across it 1.36 each on average; As2's p orbital along the axis of Vzz holds 1.29 electrons, and the two across it 1.39 each on average. These counts move charge from anions to cations, so they compare only between sites with like neighbours, and to about 0.03 electron. In our tests an imbalance of under 0.2 electron followed the gradient poorly.", "Where the asymmetry is near 1, Vzz's sign and axis say little.", "The remaining notes are on the crystal's structure and ground state.", "In r²SCAN+rVV10, a gap as narrow as this crystal's is often half the real one, or less."]}, "run_times": {"this_property": ["r²SCAN+rVV10 single point with electric field gradients (10 atoms, 144 k-points): 58 s on 4 vCPUs (AMD EPYC).", "r²SCAN+rVV10 single point (10 atoms, 144 k-points): 70 s on 4 vCPUs (AMD EPYC).", "Together these used 8.5 vCPU-minutes."]}}